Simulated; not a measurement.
{"formula": "MnTa2O6", "space_group": "P4_2/mnm", "property": "lattice thermal conductivity", "of": {"temperature_K": 300}, "method": {"name": "the phonons' Boltzmann equation with three-phonon, four-phonon and isotope scattering but none by spins, and wave-like tunnelling between branches, on forces from r²SCAN+U", "program": "The DFT code, phono3py 4.13 and FourPhonon 1.3, with our own scripts for the force constants", "known_error": "In our test of r²SCAN near 300 K on 44 crystals that are bonded in three dimensions, it lay typically 13% above single crystals' measured values and 50% above polycrystals', and one in ten was off by a factor of 2. None of those was a metal or a magnet, or held hydrogen."}, "notes": ["The crystal is taken as perfectly ordered, and any mixing of its elements on one kind of site, as in a solid solution, would usually lower the conductivity, and greatly if their masses differ widely.", "The conductivity is a mean over directions, for the perfect lattice as it is at 0 K, whether or not that survives to this temperature.", "The force constants were fitted to the forces in 34 randomly displaced supercells, with Born charges found by perturbation theory with PBEsol+U, on the crystal as relaxed in that, with a U of 3.9 eV on Mn.", "The strongest bonds set the cubic forces' share, which says little of a loosely held atom.", "The carriers' medians are weighted by the heat that each mode carries, and that of the free path needn't be the product of the other two. These medians follow whichever modes still carry the heat, so more scattering can raise them.", "Branches are counted from the lowest at each wavevector.", "The phonons' mesh has 405 wavevectors, and a listed mode's share of the heat is that of all its equivalent wavevectors together. The modes nearest Γ also stand for the longer waves that the mesh misses, so their shares, and those of the lowest frequencies, depend on the mesh.", "Tunnelling between branches is in the conductivity, and is left out of the shares of the heat and of the medians.", "The heat capacity and the diffusivity too are the vibrations' alone.", "Wavevectors q are in the reciprocal axes of the conventional cell.", "The values leave out spin–orbit coupling.", "The remaining notes are on the crystal's structure and ground state.", "In our tests on oxides of divalent Mn or Ni, the gap in r²SCAN with a U was mostly too narrow, by up to 1.8 eV.", "r²SCAN+U can choose the wrong magnetic order, or give one to a crystal that really has none."], "values": {"conductivity_W_per_m_K": 6.4, "conductivity_by_axis_W_per_m_K": {"a": 6.7, "b": 6.7, "c": 5.9}, "isotopically_pure_conductivity_W_per_m_K": 6.4, "conductivity_in_100_nm_grains_W_per_m_K": 4.6, "conductivity_by_axis_within_one_100_nm_grain_W_per_m_K": {"a": 4.9, "b": 4.9, "c": 4.0}, "frequency_below_which_heat_is_carried_in_100_nm_grains_cm-1": {"50%": 88, "90%": 269}, "percent_of_heat_by_the_lowest_three_branches_in_100_nm_grains": 38, "lattice_thermal_diffusivity_mm2_per_s": 2.4, "isochoric_heat_capacity_MJ_per_m3_K": 2.69, "heat_carriers": {"median_free_path_nm": 21, "median_speed_km_per_s": 2.8, "median_lifetime_ps": 6.5, "percent_of_heat_capacity_that_carries_half_the_heat": 1.1}, "frequency_below_which_heat_is_carried_cm-1": {"50%": 68, "90%": 226}, "percent_of_heat_by_frequency_cm-1": {"0 to 50": 35, "50 to 100": 36, "100 to 150": 11, "150 to 200": 6, "200 to 250": 4, "250 to 300": 3, "300 to 350": 1, "over 350": 4}, "percent_of_heat_by_branch": {"1": 23, "2": 10, "3": 16, "4": 9, "5": 13, "6": 2, "7 to 54": 26}, "modes_that_carry_the_most_heat": [{"branch": 1, "at": "q = (1/9, 0, 0)", "equivalent_wavevectors": 4, "frequency_cm-1": 24, "speed_km_per_s": 3.0, "lifetime_ps": 130, "percent_of_heat": 7.2}, {"branch": 1, "at": "q = (1/9, 0, 1/5)", "equivalent_wavevectors": 8, "frequency_cm-1": 34, "speed_km_per_s": 3.0, "lifetime_ps": 49, "percent_of_heat": 4.7}, {"branch": 5, "at": "q = (1/9, 0, 1/5)", "equivalent_wavevectors": 8, "frequency_cm-1": 65, "speed_km_per_s": 5.8, "lifetime_ps": 11, "percent_of_heat": 4.0}, {"branch": 5, "at": "q = (0, 0, 1/5)", "equivalent_wavevectors": 2, "frequency_cm-1": 50, "speed_km_per_s": 6.8, "lifetime_ps": 22, "percent_of_heat": 2.9}, {"branch": 2, "at": "q = (0, 0, 1/5)", "equivalent_wavevectors": 2, "frequency_cm-1": 22, "speed_km_per_s": 2.8, "lifetime_ps": 110, "percent_of_heat": 2.6}, {"branch": 1, "at": "q = (0, 0, 1/5)", "equivalent_wavevectors": 2, "frequency_cm-1": 22, "speed_km_per_s": 2.8, "lifetime_ps": 110, "percent_of_heat": 2.6}, {"branch": 3, "at": "q = (2/9, 1/9, 0)", "equivalent_wavevectors": 8, "frequency_cm-1": 51, "speed_km_per_s": 4.9, "lifetime_ps": 13, "percent_of_heat": 2.6}, {"branch": 1, "at": "q = (1/9, 1/9, 0)", "equivalent_wavevectors": 4, "frequency_cm-1": 25, "speed_km_per_s": 2.1, "lifetime_ps": 100, "percent_of_heat": 2.3}], "heat_capacity_weighted_anharmonic_linewidth_percent_of_frequency": 3.1, "cubic_forces_at_classical_thermal_displacements_percent_of_harmonic": 14, "four_phonon_percent_of_heat_carrying_phonons_scattering": 14, "tunnelling_percent_of_conductivity": 10}, "structure": {"cell": {"a": 4.78, "c": 9.317}, "sites": [["Mn", "2a", 0, 0, 0], ["Ta", "4e", 0, 0, 0.3324], ["O", "4f", 0.3151, 0.3151, 0], ["O", "8j", 0.293, 0.293, 0.3182]], "relaxed_in": "r²SCAN+U (U = 1.7 eV on Mn)", "starting_structure": "a calculated one from the Materials Project"}, "ground_state": {"method": "r²SCAN+U", "program": "dft", "energy_above_hull_meV_per_atom": 10, "magnetic_order": "antiferromagnetic"}, "notes_on_the_results": {"notes": ["The forces are those of the antiferromagnetic state that was calculated, at 0 K. Its spins then have less symmetry than the crystal, so the fit averages the force constants over their domains, and misses the harmonic forces by 0.6%. Heat that the spins carry is left out, and so is their scattering of phonons. That scattering would lower the lattice's part, above all where the spins are disordered. In our test at 300 K, MnF₂, MnO and MnTe, and NiO and Fe₂O₃ with a U, came out at 0.7 to 1.4 times their measured conductivities, but Cr₂O₃ at 3.4 times.", "The conductivity would be 19% higher without four-phonon scattering, and unchanged in the relaxation-time approximation.", "Our own correction for the longest sound waves, which phono3py's mesh samples poorly, gives 13% of the conductivity.", "The grains' walls are taken to scatter every phonon. The conductivity in grains includes 0.63 W/(m K) of tunnelling, which was calculated again with the walls' scattering added to the modes' widths. The values by axis within one grain include tunnelling.", "Tunnelling isn't calculated again for the mean values without four-phonon scattering and with one isotope of each element, but is held at 0.62 W/(m K).", "By the fitted force constants, the lowest optical mode at Γ is 45 cm⁻¹, moving the atoms mostly perpendicular to c, with 99% of its kinetic energy on Ta; and the lowest mode of the waves that double the cell, at Z, is 40 cm⁻¹, moving the atoms mostly perpendicular to c, with 87% of its kinetic energy on Ta. Under 40 cm⁻¹ the fit can be off by tens of cm⁻¹, and can hide a weak instability. A mode can be low because its atoms are heavy, so these shares needn't show which atom is held most loosely.", "A separate calculation of its harmonic spectrum, by frozen waves, found no imaginary mode at its own wavevectors.", "The remaining notes are on the crystal's structure and ground state.", "The crystal lies 10 meV per atom above another structure of this formula, a measured one (COD 8103683) in space group Pbcn."]}, "run_times": {"this_property": ["Drawing of randomly displaced supercells: 3 s on 4 vCPUs (Intel Xeon).", "r²SCAN+U single point, 14 runs (spin-polarised): from 20 s (108 atoms, 3 k-points) to 92 s (180 atoms, 4 k-points) on 16 vCPUs, summing to 11 min.", "r²SCAN+U single point, 6 runs (spin-polarised): from 4 s (108 atoms, 4 k-points) to 5 s (180 atoms, 4 k-points) on one H100 GPU, summing to 25 s.", "r²SCAN+U single point, 18 runs (spin-polarised): from 51 s (180 atoms, 1 k-point) to 6.1 min (108 atoms, 2×2×2 k-mesh) on 4 vCPUs, summing to 47 min.", "PBEsol+U single point, 2 runs (36 atoms, spin-polarised): 28 s (24 k-points) and 87 s (90 k-points) on 4 vCPUs (Intel Xeon).", "PBEsol+U relaxation (36 atoms, 24 k-points, spin-polarised, 5 steps): 63 s on 4 vCPUs (Intel Xeon Platinum 8488C).", "PBEsol+U single point with band energies, 2 runs (36 atoms, 90 k-points, spin-polarised): 1.8 min (bands at 4 k-points) and 3.7 min (bands at 59 k-points) on 4 vCPUs (Intel Xeon).", "PBEsol+U DFPT permittivity and Born charges with their ground state (36 atoms, 32 k-points, 32-point k-mesh for the field's response in a reduced basis, spin-polarised): 8.6 min on 16 vCPUs (AMD EPYC).", "phono3py and FourPhonon, phonon Boltzmann transport with three-phonon scattering and randomly sampled four-phonon processes, after a fit of force constants to given forces (18 atoms, 405 three-phonon q-points): 2.6 min on 16 vCPUs (Intel Xeon).", "Together these used 9.6 vCPU-hours and 25 s of an H100."]}}